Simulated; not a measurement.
{"formula": "Gd2ReO5", "space_group": "P4/n", "property": "vacancy", "of": {"defect": "O vacancy", "site": ["O", "2a", 0.25, 0.75, 0], "charge": 0}, "method": {"name": "r²SCAN supercell, relaxed in a fixed cell", "program": "dft", "known_error": "In 25 pure metals the vacancy's energy was 0.3 eV from the measured one on average and up to 1.1 eV off, and O's in twelve oxides 0.8 eV and up to 1.9; no alloy or metallic compound was checked, and of magnetic compounds only two oxides, whose O vacancies were 0.3 and 0.9 eV too high."}, "notes": ["It is in an antiferromagnetic supercell of 64 atoms that repeats every 10.3 Å.", "In the compound the chemical potential of O is at most its element's, and wherever it is lower, the vacancy costs less by as much.", "Only the neutral defect was calculated, though in a crystal with a gap a charged one may cost less.", "An element's sites are numbered in the order in which the structure lists them.", "The values leave out spin–orbit coupling.", "The remaining notes are on the crystal's structure and ground state.", "The gap in r²SCAN is typically 20 to 30% too narrow, by our tests.", "With spin–orbit coupling a gap in r²SCAN is usually too narrow, so it needn't be nearer the real one than the gap without.", "r²SCAN can choose the wrong magnetic order, or give one to a crystal that really has none."], "caution": "The crystal's structure or ground state is in some doubt; see the notes after the results.", "values": {"formation_energy_with_its_atom_put_in_its_element_eV": 4.87, "the_same_with_no_atom_moved_eV": 6.12, "element_as": "O₂ molecules", "change_of_net_moment_muB": 0.0}, "structure": {"origin_choice": 2, "cell": {"a": 8.577, "c": 5.712}, "sites": [["Gd", "8g", 0.0998, 0.6085, 0.2495], ["Re", "2c", 0.25, 0.25, 0.1511], ["Re", "2c", 0.25, 0.25, 0.5413], ["O", "2a", 0.25, 0.75, 0], ["O", "2b", 0.25, 0.75, 0.5], ["O", "8g", 0.0497, 0.1592, 0.6027], ["O", "8g", 0.0497, 0.3428, 0.0984]], "relaxed_in": "r²SCAN", "starting_structure": "a measured one from the Crystallography Open Database"}, "ground_state": {"method": "r²SCAN", "program": "dft", "energy_above_hull_meV_per_atom": 0, "magnetic_order": "antiferromagnetic"}, "notes_on_the_results": {"notes": ["Of the sites that DFT relaxed, the cheapest is O1. In the unrelaxed cell, electrons or holes crowd the bands, for which our own rough estimate has taken 0.18 eV off. Without such corrections, relaxing gains 1.43 eV.", "Relaxing moves the nearest atoms: 4 Gd by 0.19 Å outwards. The distances that shorten by 0.4 Å or more, to under 3.6 Å, are 2 O–O from 3.97 to 3.53 Å.", "The crystal's gap in r²SCAN is 1.16 eV, and the vacancy leaves 2.0 electrons in levels about 0.2 eV under the conduction band. In so small a cell, the vacancy's energy can lie 0.5 eV from a lone one's.", "A learned potential (PET-OMat) gave DFT its first guesses, and found no other low minimum by pushing the atoms around this vacancy. From the undistorted crystal, DFT reached the same energy. Also relaxed: O2, 0.06 eV higher (its largest move is Gd's 0.25 Å and its highest filled level lies about 1.1 eV above the valence band); O4 from the undistorted crystal, 0.18 eV higher (its largest move is O's 0.37 Å and its highest filled level lies about 0.8 eV above the valence band); O3 from the undistorted crystal, 0.24 eV higher (its largest move is O's 0.21 Å and its highest filled level lies about 0.8 eV above the valence band); another O3 from the undistorted crystal, 0.24 eV higher; another O4 from the undistorted crystal, 0.26 eV higher; O3 from its first guess, 0.30 eV higher; another O3 from its first guess, 0.31 eV higher; another O4 from its first guess, 0.33 eV higher; O4 from its first guess, 0.34 eV higher.", "The remaining notes are on the crystal's structure and ground state.", "The ground state's band edges weren't searched for again with spin–orbit coupling, so its gap with that may be too wide."]}, "run_times": {"this_property": ["The learned potential PET-OMat, relaxations of a supercell with a vacancy (63 atoms, 6 defect positions): 84 s on 16 vCPUs (AMD EPYC).", "r²SCAN relaxation in a fixed cell, 12 runs (2×2×2 k-mesh, spin-polarised): from 62 s (64 atoms, 6 steps) to 3.3 min (63 atoms, 17 steps) on 16 vCPUs, summing to 31 min.", "r²SCAN single point, 13 runs (spin-polarised): from 33 s (63 atoms, 2×2×2 k-mesh) to 2.0 min (63 atoms, 3×3×3 k-mesh) on 16 vCPUs (AMD EPYC), summing to 14 min.", "r²SCAN single point (32 atoms, 16 k-points, spin-polarised): 40 s on 4 vCPUs (AMD EPYC).", "Together these used 13 vCPU-hours.", "Its runs, timed or not, include those on the perfect crystal, but not any shared ones behind its element's energy."]}}